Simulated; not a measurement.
{"formula": "LuNi", "space_group": "Pnma", "property": "relaxed structure and ground state", "method": {"name": "BEEF-vdW", "program": "VASP 6.6.1", "in_general": "The crystal is relaxed with density functional theory in VASP, a plane-wave PAW code, using BEEF-vdW, a nonlocal van der Waals functional that was trained on molecules, solids and surfaces, with spin. DFT starts from a learned potential's guess (PET-MAD or PET-OMat) where that lies near the starting structure, and from the starting structure too where the guess goes far. A few collinear magnetic orders are tried wherever a moment survives, and the relaxation keeps the starting symmetry unless such an order lowers it. All this is at 0 K, for perfectly ordered crystals, without zero-point energy, spin–orbit coupling or a Hubbard U. VASP gives the energies, forces and stresses, and our own optimiser moves the atoms and the cell, with the stress corrected for the finite cutoff."}, "structure": {"cell": {"a": 6.927, "b": 4.123, "c": 5.369}, "sites": [["Lu", "4c", 0.1796, 0.25, 0.1332], ["Ni", "4c", 0.0376, 0.25, 0.6307]], "relaxed_in": "BEEF-vdW", "starting_structure": "a calculated one from the Materials Project", "before_relaxation": {"space_group": "Pnma", "cell": {"a": 6.887, "b": 4.015, "c": 5.297}, "sites": [["Lu", "4c", 0.1798, 0.25, 0.1321], ["Ni", "4c", 0.0355, 0.25, 0.626]]}}, "values": {"volume_Å3_per_atom": 19.17, "density_g_per_cm3": 10.12, "formation_energy_eV_per_atom": -0.501, "band_gap_eV": 0.0, "magnetic_order": "none"}, "notes_on_the_results": {"notes": ["Relaxed LuNi: space group Pnma, 8 atoms in the primitive cell, 19.17 Å³ per atom, 10.12 g/cm³", "Neighbours: Lu has 7 Ni at 2.84 to 2.87 Å and 6 Lu (4 at 3.52 and 2 at 3.53 Å). Ni has 2 Ni at 2.55 Å (108° apart) and 7 Lu at 2.84 to 2.87 Å.", "Formation energy: −0.501 eV per atom, from hcp Lu (space group P6_3/mmc) and ferromagnetic fcc Ni (space group Fm-3m).", "Magnetism: no moments. No lower state came from starting with parallel spins.", "Band gap (BEEF-vdW): none, so it is a metal. The density of states at the Fermi level, averaged over about 0.1 eV, is 0.65 per eV per atom."]}, "run_times": {"this_calculation": ["VASP, BEEF-vdW single point, 4 runs (8 atoms): from 2.2 min (36 k-points, spin-polarised, light settings) to 21 min (280 k-points) on 16 vCPUs, summing to 46 min.", "The learned potential PET-OMat, finite-difference Hessian to precondition DFT's relaxation (8 atoms): 7 s on 4 vCPUs (Intel Xeon).", "VASP, BEEF-vdW relaxation (8 atoms, 120 k-points, 4 steps): 4.3 min on 16 vCPUs (Intel Xeon).", "VASP, BEEF-vdW single point with band energies (8 atoms, 280 k-points, bands at 160 k-points): 33 min on 16 vCPUs (AMD EPYC).", "Together these used 22 vCPU-hours."]}}